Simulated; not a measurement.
{"formula": "BaLa3Se4", "space_group": "P6_3/mmc", "property": "orbital make-up of the electronic states", "method": {"name": "r²SCAN+rVV10, with Löwdin's projections of the states", "program": "our DFT code", "known_error": "In our tests on 61 crystals, our DFT code and VASP agreed within 0.05 eV on a centre and 1 point on a share nine times in ten, but another choice of orbitals often changes a share by 10 to 60% of itself, and typically moves a centre by 0.1 eV, or by 0.3 for an early metal's d and 0.7 for a metal's p."}, "notes": ["Our DFT code projects the states on free atoms' orbitals, made orthogonal by Löwdin's method, and our own script averages over energy, so counts and shares are approximate.", "A shell's centre is the mean energy of the middle 80% of its filled states, over all its element's atoms, and its marks are the means around their 10% and 90% points. Its count includes its share of the bonds, so a formally empty shell has one too.", "Energies are from the Fermi level, and states are counted down to −12 eV, or −17 for Ba 5p, La 5d and Se 4p. A shell may have gaps between its marks, so its centre is a mean and needn't be a level. Weight in a distant band can pull a mark far out, and the centre too.", "Densities of states are of both spins, and are converged to about 5%, except beside narrow peaks and in dips. Those at the Fermi level are averaged over about 0.1 eV, so beside a steep edge they take in its tail.", "The rest of the states lies in shells that aren't named, such as most elements' outer s, or in no orbital, as between the atoms. Most metals' empty p shells aren't projected on, so their neighbours' counts and shares take in part of that weight.", "The empty d shell of Ba is projected on for the shares, and not for the counts.", "The d shells of Ba and La are wide enough to take in part of the neighbours' states, so their weight in the filled states and at the Fermi level can be too high.", "The f shell of La is empty in the free atom, so its count is mixed in from other states, and its weight in the filled states and at the Fermi level depends much on the projection.", "These states are calculated without spin–orbit coupling, which would split Ba 5p and Se 4p."], "values": {"filled_shells": {"Ba 5p": {"electrons_per_atom": 6.0, "centre_eV": -14.48, "lower_mark_eV": -15.2, "upper_mark_eV": -13.4}, "La 5d": {"electrons_per_atom": 2.1, "centre_eV": null, "lower_mark_eV": null, "upper_mark_eV": -0.3}, "La 4f": {"electrons_per_atom": 0.2, "centre_eV": -2.38, "lower_mark_eV": -4.6, "upper_mark_eV": -0.1}, "Se 4p": {"electrons_per_atom": 4.7, "centre_eV": -4.22, "lower_mark_eV": -5.1, "upper_mark_eV": -3.5}}, "states_at_the_fermi_level_per_eV_per_atom": 0.54, "mean_states_per_eV_per_atom_in_ranges_from_the_fermi_level": {"−1.5 to 0 eV": 0.25, "−0.3 to 0 eV": 0.47, "0 to 0.3 eV": 0.53, "0 to 1.5 eV": 1.31}, "shares_at_the_fermi_level_percent": {"La 5d": 62, "La 4f": 14, "Ba 5d": 11, "Se 4p": 6, "the rest": 6}, "states_at_the_fermi_level_per_eV_per_atom_of_its_element": {"Ba 5d": 0.49, "La 5d": 0.9, "La 4f": 0.21, "Se 4p": 0.061}}, "structure": {"cell": {"a": 4.345, "c": 29.068}, "sites": [["Ba", "2c", "1/3", "2/3", 0.25], ["La", "2a", 0, 0, 0], ["La", "4f", "1/3", "2/3", 0.6183], ["Se", "4e", 0, 0, 0.1788], ["Se", "4f", "1/3", "2/3", 0.0597]], "relaxed_in": "r²SCAN+rVV10", "starting_structure": "a calculated one from the Alexandria database"}, "ground_state": {"method": "r²SCAN+rVV10", "program": "our DFT code", "energy_above_hull_meV_per_atom": 25, "magnetic_order": "none"}, "notes_on_the_results": {"notes": ["Part of La 5d lies far down, among the s bands, which pull its lower mark down to −9.5 eV, and can pull its centre too, which comes out at −3.30 eV, so neither is given as a value.", "Within 1.5 eV of the Fermi level the density of states, per eV and atom and averaged over about 0.1 eV, is highest (6.33) at the upper end of that range. Within 1.5 eV of the Fermi level it is lowest (0.023) at the lower end of that range."]}, "run_times": {"this_property": ["Our DFT code, r²SCAN+rVV10 single point with density of states, 2 runs (16 atoms, 300 k-points, 972-point k-mesh for the density of states): 50 to 51 s each on 16 vCPUs (AMD EPYC).", "Of these, the runs added for the analysis of the shells (methods run: r²SCAN+rVV10) used 14 vCPU-minutes.", "Of these, the runs added for the analysis of the Fermi level (methods run: r²SCAN+rVV10) used 13 vCPU-minutes.", "A calculation may also rest on runs that weren't added for it."]}}